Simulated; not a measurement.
{"property": "XPS core-level shifts at a defect", "host": "hafnon, HfSiO₄", "formula": "HfSiO4", "space_group": "I4_1/amd", "defect": "Si on a site of Hf next to Y on a site of Hf", "symbol": "Si_Hf–Y_Hf(-1)", "charge": -1, "series": ["Core-level shifts of Y in hafnon, HfSiO₄", "Core-level shifts of the host's atoms around a guest on a site of Hf next to Si on a site of Hf in hafnon, HfSiO₄"], "method": "Every value is calculated by DFT, and not measured, in the plane-wave PAW program VASP 6.6.1. The cell has 180 sites, on a lattice from r²SCAN in our DFT code, with one mean-value k-point, a cutoff of 410 eV and the PAW files Hf_sv_GW, O, Si_GW and Y_sv. The start is the lowest state of this charge in an earlier search of many sites, shapes and spins, in r²SCAN and HSE06. Its relaxation is in the meta-GGA r²SCAN, as a closed shell. That state's bonds, charges and core levels are used to choose at most three atoms, within 5.5 Å of the defect. On that structure, r²SCAN, the screened hybrid HSE06 and the GGA PBEsol give each one's binding energy as the difference of two total energies (ΔSCF), without and with a whole core hole. Its electron leaves the cell, the valence electrons relax, and the atoms and the other core electrons are held. The hole has no spin, and there is no spin–orbit coupling. Such an energy holds a constant of the PAW file, so only its shift is given, from a reference in the same supercell. Our own code aligns each cell with the perfect one by its far atoms' core levels, and takes out the potential of a charged defect's images, as Kumagai and Oba's point charges (Phys. Rev. B 89, 195205) in the crystal's calculated static permittivity. Bader charges are from critic2, with the smooth valence density summed in the whole density's basins, so they can differ from all-electron ones. The warm-ups start from neutral atoms' density, which in a charged cell draws a harmless warning from VASP's mixer (BRMIX).", "definitions": "A positive shift is to a higher binding energy. It's that between two peaks of one sample, with one Fermi level, in the limit of few defects. A defect that moves the Fermi level also moves all the peaks together, which isn't counted. A charged defect's own potential is counted, with no screening by free carriers or by a nearby defect of the other sign. The initial-state part is from the Kohn–Sham core level in the ground state, and the screening part is the rest, which is negative where the electrons screen the hole better than at the reference. The final state is the one that an SCF with a closed shell reached, and there are no satellites, widths or intensities. Few atoms lie beside a dilute defect, so a shift doesn't show that its peak could be seen. A small v is a vacancy.", "lab_check": "This method missed its lab check, whose mark was a mean miss of 25%. On 36 shifts of a host's atom with one or two known bonds changed, r²SCAN's mean miss was 0.63 eV, or 56% of the measured shifts' mean size (59% in HSE06 and 52% in PBEsol). Of the 34 that were measured at 0.3 eV or more, it gave 33 the right sign and 1 almost no shift, but it gave the smaller shift of Si–H in silicon the wrong sign. All are lines of O, C, Si, Ge or As, so no metal's line was checked, and none was measured at a lone defect in a bulk crystal. They are of the same bond at a surface, at an interface or in a film, where its strain, screening and charge differ. Our shift was too large in 13 of the 14 where our defect was charged (mostly O–H), and too small in 15 of the 22 where it was neutral. On 6 shifts between two forms of a guest, mostly in heavily doped or implanted samples, r²SCAN's mean miss was 2.55 eV (89%), with every sign right. Most of that miss is from two shifts in SiO₂ between forms of opposite charge, which it made about 2.5 times too large.", "known_error": "In our tests in r²SCAN, a cell about twice as large moved 35 shifts at 16 charged defects by a mean 0.02 eV (1.5% of their mean size) and at most 0.08, and 12 shifts at 6 neutral ones by a mean 0.04 eV (6%) and at most 0.15, at a deep defect in silicon. A cutoff of 600 eV with harder PAW files for the light elements moved 20 shifts by a mean 0.01 eV (0.7%). Like atoms' core levels in the perfect cells differ by up to 0.04 eV, and mostly by under 0.01, so a shift of under 0.1 eV means little. Searching 61 defects again, with three times the random moves, found a lower state at 7 of their 183 stable charges (4%).", "notes": ["In our tests on a few gas molecules, the frozen core of this PAW file for Si made Si 2p shifts about 10% larger than all-electron ΔSCF's in PySCF with bonds to F or Cl, and about 20% with bonds to O."], "lines": [{"line": "Y 3d", "atom": "Y2", "which": "the defect's own Y", "neighbours_in_r²SCAN": "8 O at 2.17 to 2.49 Å", "Bader_charge_in_r²SCAN_e": 2.28, "against": "the line of Y_Hf(-1) in the same crystal", "shift_eV": {"r²SCAN": 0.13, "HSE06": 0.14, "PBEsol": 0.12}, "agreement_between_methods": "The three methods agree on the sign. They span 0.02 eV, or 15% of their mean size.", "parts_in_r²SCAN_eV": {"initial_state": 0.14, "screening": -0.01}, "alignment_and_images_included_in_r²SCAN_eV": -0.03, "reference_sites_in_r²SCAN": [{"neighbours": "8 O at 2.22 to 2.38 Å", "Bader_charge_e": 2.29}]}, {"line": "Si 2p", "atom": "Si1", "which": "part of the defect itself, on no site of Si's own or sharing one", "neighbours_in_r²SCAN": "5 O at 1.72 to 1.98 Å and 1 Si at 2.59 Å", "Bader_charge_in_r²SCAN_e": 3.18, "against": "the line of Si in the perfect crystal", "shift_eV": {"r²SCAN": 2.16, "HSE06": 2.27, "PBEsol": 1.99}, "agreement_between_methods": "The three methods agree on the sign. They span 0.28 eV, or 13% of their mean size.", "parts_in_r²SCAN_eV": {"initial_state": 2.52, "screening": -0.36}, "alignment_and_images_included_in_r²SCAN_eV": -0.34, "reference_sites_in_r²SCAN": [{"neighbours": "4 O at 1.62 Å", "Bader_charge_e": 3.19}]}, {"line": "O 1s", "atom": "O3", "which": "the O whose bonds the defect changes most, or one of several such, which is on or near a site of its own, 1.7 Å from the nearest part of the defect", "neighbours_in_r²SCAN": "2 Si at 1.63 to 1.72 Å and 1 Y at 2.25 Å", "Bader_charge_in_r²SCAN_e": -1.6, "against": "the line of O in the perfect crystal", "shift_eV": {"r²SCAN": 0.71, "HSE06": 0.7, "PBEsol": 0.65}, "agreement_between_methods": "The three methods agree on the sign. They span 0.06 eV, or 9% of their mean size.", "parts_in_r²SCAN_eV": {"initial_state": 0.26, "screening": 0.45}, "alignment_and_images_included_in_r²SCAN_eV": -0.35, "reference_sites_in_r²SCAN": [{"neighbours": "1 Si at 1.62 Å and 2 Hf at 2.12 to 2.26 Å", "Bader_charge_e": -1.48}]}], "structure_in_r²SCAN": {"shape": "One Si lies 0.59 Å from an 8-fold site of Hf, with 5 O at 1.72 to 1.98 Å and 1 Si at 2.59 Å. One Y lies on an 8-fold site of Hf, with 8 O at 2.17 to 2.49 Å. Those two atoms are 3.25 Å apart.", "largest_force_eV_per_Å": 0.03, "triplet_above_the_closed_shell_at_this_structure_and_k_point_eV": 5.26, "nearest_and_most_shifted_atoms": {"columns": "atom, x, y and z (Å from the defect's middle), Bader charge (e), and initial-state shift (eV; O 1s, Si 2p and Y 3d) from its own site in the perfect crystal, or for one of the defect's own atoms from its reference", "rows": ["Si1 -0.004 1.544 -0.508 +3.18 +2.52", "Y2 0.004 -1.544 0.508 +2.28 +0.14", "O3 -0.005 0.656 0.969 -1.60 +0.26", "O4 -0.003 0.021 -1.435 -1.60 +0.23", "O5 -1.775 1.750 -0.574 -1.58 +0.42", "O6 1.769 1.747 -0.574 -1.58 +0.43", "O7 -0.003 2.973 0.870 -1.54 +0.18", "O8 0.012 -3.691 0.834 -1.50 -0.57", "O9 -2.168 -1.475 0.070 -1.51 -0.69", "O10 2.177 -1.473 0.069 -1.51 -0.70", "O11 0.001 -2.592 -1.538 -1.51 -0.52", "O12 1.261 -1.507 2.494 -1.50 -0.55", "O13 -1.263 -1.508 2.490 -1.50 -0.56", "O14 -0.001 3.813 -1.399 -1.48 -0.79", "Si15 -0.004 1.868 2.063 +3.18 +0.05", "O16 -1.315 1.817 -3.151 -1.47 -1.15", "O17 1.309 1.825 -3.152 -1.47 -1.15", "Si18 -0.003 1.826 -4.049 +3.19 -0.82"]}, "references": {"Y_Hf(-1)": "One Y lies on an 8-fold site of Hf, with 8 O at 2.22 to 2.38 Å."}, "primitive_cell_Å": ["3.2906 3.2906 2.9854", "-3.2906 -3.2906 2.9854", "3.2906 -3.2906 -2.9854"], "supercell_matrix": [[3, 1, 1], [-1, 0, 2], [-2, -3, -2]], "nearest_image_Å": 13.7}, "run_times": ["r²SCAN relaxation in VASP, with core levels and a triplet's single point, 2 runs (180 atoms): 1,445 to 4,002 s each on 16 vCPUs (AMD EPYC).", "r²SCAN relaxation of the perfect cell in VASP, with core levels (180 atoms): 632 s on 16 vCPUs (AMD EPYC).", "r²SCAN single point in VASP, and its Bader charges in critic2, 3 runs (180 atoms): 389 to 520 s each on 16 vCPUs (AMD EPYC, Intel Xeon).", "r²SCAN single points without a core hole and with each, in VASP, from a semilocal warm-up, 4 runs (180 atoms): 957 to 1,378 s each on 16 vCPUs (AMD EPYC, Intel Xeon).", "HSE06 single point without a core hole, in VASP, from a semilocal warm-up, 3 runs (180 atoms): 2,405 to 2,858 s each on 16 vCPUs (AMD EPYC).", "HSE06 single point with a core hole, in VASP, from a semilocal warm-up, 6 runs (180 atoms): 1,909 to 2,850 s each on 16 vCPUs (AMD EPYC).", "PBEsol single points without a core hole and with each, in VASP, from a semilocal warm-up, 4 runs (180 atoms): 499 to 1,240 s each on 16 vCPUs (AMD EPYC).", "PBEsol single point without a core hole, in VASP, from a semilocal warm-up (180 atoms): 259 s on 16 vCPUs (AMD EPYC)."]}